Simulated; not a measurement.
{"formula": "Mg2OSe", "space_group": "Pmmn", "property": "point defect", "of": {"defect": "Se vacancy"}, "method": {"name": "DD-RSH-CAM supercell at one k-point, with the atoms held where r²SCAN left them after a search in PBEsol, and corrected for its size", "program": "VASP 6.6.1, with our DFT code for the band gap and the permittivities, and pydefect 0.10.1 for the correction", "known_error": "Seven anion vacancies' levels were 0.2 eV from measured ones on average."}, "notes": ["Charges from +2 to −4 were calculated, in a supercell of 64 atoms whose images lie 10.9 Å apart. There, at one mean-value k-point, away from Γ, VASP relaxed 21 defect structures with PBEsol, and then, with r²SCAN, the best at each charge that the defect held. A relaxation stops, often at its first step in the second functional, once it is predicted to gain under 4 meV more in the first or 8 meV in the second, and that gain is counted. One that runs out of steps may have up to 50 meV left. The size correction (after Kumagai and Oba) uses a static permittivity of 12.6 to 15.2 by axis.", "Only the nearest neighbours are listed, so longer bonds may be left out.", "In our tests on nine oxides of Zn, Cd or main-group metals, DD-RSH-CAM's gap was always wider than the measured one, by 0.7 eV on average. So this gap may be too wide, and levels may lie nearer one edge or both than is given.", "The remaining notes are on the crystal's structure and ground state.", "The gap in r²SCAN is typically 20 to 30% too narrow, by our tests."], "structure": {"origin_choice": 2, "cell": {"a": 3.684, "b": 4.047, "c": 8.092}, "sites": [["Mg", "2a", 0.25, 0.25, 0.1697], ["Mg", "2b", 0.25, 0.75, 0.4538], ["O", "2a", 0.25, 0.25, 0.4237], ["Se", "2a", 0.25, 0.25, 0.8339]], "relaxed_in": "r²SCAN", "starting_structure": "a calculated one from the Alexandria database"}, "values": {"host_band_gap_eV": 4.28, "stable_charges": [2, 1, 0, -2], "transition_levels": [{"charges": "+2/+1", "above_valence_band_eV": 2.18, "below_conduction_band_eV": 2.1}, {"charges": "+1/0", "above_valence_band_eV": 2.72, "below_conduction_band_eV": 1.56}, {"charges": "0/-2", "above_valence_band_eV": 3.85, "below_conduction_band_eV": 0.43}]}, "ground_state": {"method": "r²SCAN", "program": "our DFT code", "energy_above_hull_meV_per_atom": 71, "magnetic_order": "none"}, "notes_on_the_results": {"notes": ["VASP then ran DD-RSH-CAM on seven of the defect's structures and on the perfect cell, with the atoms held. Those are the states that were stable in r²SCAN or might become so, and the hybrid hasn't tested any other charge. The valence-band top is the perfect cell's highest level, moved by r²SCAN's step from its k-point to the true top, and the gap of 4.3 eV is DD-RSH-CAM's by our DFT code. DD-RSH-CAM's share of exact exchange falls from 100% at short range to 21% at long range, which is the inverse of the crystal's electronic permittivity, and is half way between at 0.4 Å.", "As the Fermi level rises through the gap, the defect's charge goes from +2 to +1, then 0, then −2. (+2/+1) lies 2.18 eV above the valence-band top and 2.10 eV below the conduction-band bottom. (+1/0) lies 2.72 eV above the valence-band top and 1.56 eV below the conduction-band bottom. (0/−2) lies 3.85 eV above the valence-band top and 0.43 eV below the conduction-band bottom. It takes more than one electron at once (negative U), and there the charge −1 lies 0.13 eV higher.", "Counting from the valence-band top, the study from r²SCAN's energies, in HSE06's gap of 3.6 eV, has (+2/+1) at 1.72 eV; (+1/0) at 2.31 eV; (0/−1) at 3.56 eV. That puts (+2/+1) 1.85 eV, (+1/0) 1.26 eV and (0/−1) 0.02 eV below HSE06's conduction-band bottom.", "At a charge of +2, its 7 nearest Mg (at first 2.72 to 2.97 Å away) move about 0.15 Å outwards. At a charge of +1, with one unpaired electron, its 7 nearest Mg (at first 2.72 to 2.97 Å away) move about 0.05 Å outwards. At a charge of 0, its 7 nearest Mg (at first 2.72 to 2.97 Å away) move about 0.05 Å inwards. At a charge of −2, one Mg atom nearby moves 1.6 Å towards the site, and then has 4 Mg at 2.91 Å and 4 Se at 3.14 to 3.19 Å."]}, "run_times": {"this_property": ["Our DFT code, r²SCAN DFPT permittivity and Born charges with their ground state (8 atoms, 72 k-points, 500-point k-mesh for the density and further k-points of its own for the field's response): 94 s on 4 vCPUs (AMD EPYC).", "Our DFT code, RPA@r²SCAN dielectric matrix at one q-point with its ground state (8 atoms, 4 k-points, 1,083 empty bands, 150 eV screening cutoff): 11 s on 16 vCPUs (Intel Xeon).", "Our DFT code, DD-RSH-CAM single point (8 atoms, 75 k-points): 9 s on 16 vCPUs (AMD EPYC 9R45).", "Our DFT code, DD-RSH-CAM's screened stand-in single point with band energies (8 atoms, 75 k-points, bands at 3 k-points): 34 s on 16 vCPUs (Intel Xeon).", "Our DFT code, r²SCAN single point (8 atoms, 72 k-points): 5 s on 4 vCPUs (Intel Xeon 6975P-C).", "Our DFT code, HSE06 single point with band energies (8 atoms, 75 k-points, bands at 3 k-points): 28 s on 16 vCPUs (Intel Xeon).", "Our DFT code, r²SCAN single point with band energies (8 atoms, 160 k-points, bands at 4 k-points): 5 s on 4 vCPUs (AMD EPYC 9R45).", "Our DFT code, r²SCAN DFPT Γ-point phonons, permittivity and Born charges with their ground state (8 atoms, 72 k-points, 500-point k-mesh for the density and further k-points of its own for the field's response): 26 s on 16 vCPUs (AMD EPYC).", "pydefect, finite-size charge corrections, 32 runs: 2 to 4 s each on 4 vCPUs, summing to 86 s.", "Its runs, timed or not, include those on the perfect crystal, and the semilocal search for the defect's structures."]}}